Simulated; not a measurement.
{"formula": "LaCuAu2", "space_group": "C2/c", "property": "electric field gradients and quadrupole couplings", "method": {"name": "r²SCAN", "program": "dft", "known_error": "These runs use's own PAW data, which differ from the ground state's."}, "notes": ["The gradients are for atoms at rest. Vzz is the tensor's principal value of largest size. A coupling is the size of eQVzz/h, for the isotope's tabulated quadrupole moment Q (Stone, IAEA, INDC(NDS)-0833, 2021).", "Spin–orbit coupling is left out, which can move the gradients at and beside Au. In our tests it moved some heavy elements' by next to nothing, and Bi's in Bi₂Se₃ by over half."], "caution": "Some of these results are doubtful; see the notes after them.", "structure": {"cell": {"a": 5.443, "b": 13.052, "c": 5.412, "beta": 120.01}, "sites": [["La", "4e", 0, 0.1231, 0.25], ["Cu", "4e", 0, 0.4978, 0.25], ["Au", "8f", 0.1777, 0.3403, 0.0913]], "relaxed_in": "r²SCAN", "starting_structure": "a calculated one from the Alexandria database"}, "values": {"sites": {"La": {"Vzz_1e21_V_per_m2": 9.3, "asymmetry": 0.6, "isotope": "139La", "quadrupole_coupling_size_MHz": 46.3, "highest_NQR_line_MHz": 9.55}, "Cu": {"Vzz_1e21_V_per_m2": 7.42, "asymmetry": 0.23, "isotope": "63Cu", "quadrupole_coupling_size_MHz": 39.5, "highest_NQR_line_MHz": 19.9}, "Au": {"Vzz_1e21_V_per_m2": -19.8, "asymmetry": 0.31, "Vzz_axis": "at 18° to its shortest bond (to Cu)", "isotope": "197Au", "quadrupole_coupling_size_MHz": 262, "highest_NQR_line_MHz": 133}}}, "ground_state": {"method": "r²SCAN", "program": "dft", "energy_above_hull_meV_per_atom": 65, "magnetic_order": "none"}, "notes_on_the_results": {"notes": ["By Löwdin's projections in the DFT code, Au's d orbitals hold 9.65 electrons, and dxy + dx²−y² − (dxz + dyz)/2 − dz² is 0.00, with z along the axis of Vzz. These counts move charge from anions to cations, so they compare only between sites with like neighbours, and to about 0.03 electron. A positive imbalance makes Vzz more positive, but uneven p orbitals, which aren't counted, often outweigh it.", "The gradient at Au is less sure than the known error says. Those of linear gold(I) were 11 to 38% too small, and those of square-planar gold(III) up to 1.9 mm/s off, most of all where the measured one is near zero.", "At La and Cu, a coarser mesh of k-points may change the gradient by up to a quarter, or by 0.04 × 10²¹ V/m² where it is small."]}, "run_times": {"this_property": ["r²SCAN single point with electric field gradients (8 atoms, 2,700 k-points): 96 s on 16 vCPUs (Intel Xeon).", "r²SCAN single point with electric field gradients on a coarser k-mesh as a check (8 atoms, 1,152 k-points): 2.1 min on 4 vCPUs (Intel Xeon).", "r²SCAN single point (8 atoms, 576 k-points): 19 s on 16 vCPUs (AMD EPYC).", "Together these used 39 vCPU-minutes."]}}